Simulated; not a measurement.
{"formula": "Ca3IrO6", "space_group": "R-3", "property": "lattice thermal conductivity", "of": {"temperature_K": 600}, "method": {"name": "the phonons' Boltzmann equation with three-phonon, four-phonon and isotope scattering but none by spins, and wave-like tunnelling between branches, on forces from r²SCAN", "program": "The DFT code, phono3py 4.13 and FourPhonon 1.3, with our own scripts for the force constants", "known_error": "In our test of r²SCAN near 300 K on 44 crystals that are bonded in three dimensions, it lay typically 13% above single crystals' measured values and 50% above polycrystals', and one in ten was off by a factor of 2. None of those was a metal or a magnet, or held hydrogen."}, "notes": ["The crystal is taken as perfectly ordered, and any mixing of its elements on one kind of site, as in a solid solution, would usually lower the conductivity, and greatly if their masses differ widely.", "The conductivity is a mean over directions, for the perfect lattice as it is at 0 K, whether or not that survives to this temperature.", "The force constants were fitted to the forces in 70 randomly displaced supercells, with Born charges found by perturbation theory with PBEsol+U, on the crystal as relaxed in that, with a U of 2.5 eV on Ir.", "The forces are those of the ferrimagnetic state that was calculated, at 0 K. Heat that the spins carry is left out, and so is their scattering of phonons. That scattering would lower the lattice's part, above all where the spins are disordered. In our test at 300 K, MnF₂, MnO and MnTe, and NiO and Fe₂O₃ with a U, came out at 0.7 to 1.4 times their measured conductivities, but Cr₂O₃ at 3.4 times.", "The strongest bonds set the cubic forces' share, which says little of a loosely held atom.", "The carriers' medians are weighted by the heat that each mode carries, and that of the free path needn't be the product of the other two. These medians follow whichever modes still carry the heat, so more scattering can raise them.", "Branches are counted from the lowest at each wavevector.", "The phonons' mesh has 375 wavevectors, and a listed mode's share of the heat is that of all its equivalent wavevectors together. The modes nearest Γ also stand for the longer waves that the mesh misses, so their shares, and those of the lowest frequencies, depend on the mesh.", "Tunnelling between branches is in the conductivity, and is left out of the shares of the heat and of the medians.", "The grains' walls are taken to scatter every phonon. The values by axis within one grain have the bulk crystal's tunnelling.", "An element's sites are numbered in the order in which the structure lists them.", "The heat capacity and the diffusivity too are the vibrations' alone.", "Wavevectors q are in the reciprocal axes of the conventional cell.", "The values leave out spin–orbit coupling.", "The remaining notes are on the crystal's structure and ground state.", "With spin–orbit coupling a gap in r²SCAN is usually too narrow, so it needn't be nearer the real one than the gap without.", "The magnetic orders were compared without spin–orbit coupling, which is strong on Ir, and can change which is lowest.", "r²SCAN can choose the wrong magnetic order, or give one to a crystal that really has none."], "caution": "The crystal's structure or ground state is in some doubt; see the notes after the results.", "values": {"conductivity_W_per_m_K": 3.7, "conductivity_by_axis_W_per_m_K": {"a": 3.9, "b": 3.9, "c": 3.5}, "isotopically_pure_conductivity_W_per_m_K": 3.7, "conductivity_in_100_nm_grains_W_per_m_K": 2.8, "conductivity_by_axis_within_one_100_nm_grain_W_per_m_K": {"a": 2.9, "b": 2.9, "c": 2.5}, "frequency_below_which_heat_is_carried_in_100_nm_grains_cm-1": {"50%": 64, "90%": 188}, "percent_of_heat_by_the_lowest_three_branches_in_100_nm_grains": 75, "lattice_thermal_diffusivity_mm2_per_s": 1.3, "isochoric_heat_capacity_MJ_per_m3_K": 2.8, "heat_carriers": {"median_free_path_nm": 29, "median_speed_km_per_s": 2.9, "median_lifetime_ps": 9.4, "percent_of_heat_capacity_that_carries_half_the_heat": 0.56}, "frequency_below_which_heat_is_carried_cm-1": {"50%": 58, "90%": 148}, "percent_of_heat_by_frequency_cm-1": {"0 to 25": 9, "25 to 50": 28, "50 to 75": 32, "75 to 100": 14, "100 to 125": 5, "125 to 150": 2, "150 to 175": 2, "175 to 200": 2, "200 to 225": 2, "over 225": 5}, "percent_of_heat_by_branch": {"1": 27, "2": 30, "3": 25, "4": 3, "5": 3, "6": 1, "7 to 60": 11}, "modes_that_carry_the_most_heat": [{"branch": 3, "at": "q = (1/5, 0, 0)", "equivalent_wavevectors": 6, "frequency_cm-1": 51, "speed_km_per_s": 5.9, "lifetime_ps": 14, "percent_of_heat": 7.2}, {"branch": 2, "at": "q = (1/5, 0, 0)", "equivalent_wavevectors": 6, "frequency_cm-1": 29, "speed_km_per_s": 3.4, "lifetime_ps": 27, "percent_of_heat": 4.8}, {"branch": 1, "at": "q = (1/5, 0, 0)", "equivalent_wavevectors": 6, "frequency_cm-1": 23, "speed_km_per_s": 2.8, "lifetime_ps": 36, "percent_of_heat": 4.2}, {"branch": 3, "at": "q = (0, 1/5, 1/5)", "equivalent_wavevectors": 6, "frequency_cm-1": 60, "speed_km_per_s": 5.6, "lifetime_ps": 9.7, "percent_of_heat": 3.7}, {"branch": 2, "at": "q = (1/5, 0, 1/5)", "equivalent_wavevectors": 6, "frequency_cm-1": 34, "speed_km_per_s": 3.3, "lifetime_ps": 22, "percent_of_heat": 2.9}, {"branch": 3, "at": "q = (1/5, 0, 1/5)", "equivalent_wavevectors": 6, "frequency_cm-1": 61, "speed_km_per_s": 5.6, "lifetime_ps": 7.3, "percent_of_heat": 2.8}, {"branch": 1, "at": "q = (0, 0, 1/5)", "equivalent_wavevectors": 2, "frequency_cm-1": 18, "speed_km_per_s": 2.9, "lifetime_ps": 82, "percent_of_heat": 2.6}, {"branch": 2, "at": "q = (0, 0, 1/5)", "equivalent_wavevectors": 2, "frequency_cm-1": 18, "speed_km_per_s": 2.9, "lifetime_ps": 82, "percent_of_heat": 2.6}], "heat_capacity_weighted_anharmonic_linewidth_percent_of_frequency": 3.5, "cubic_forces_at_classical_thermal_displacements_percent_of_harmonic": 23, "four_phonon_percent_of_heat_carrying_phonons_scattering": 6, "tunnelling_percent_of_conductivity": 14}, "structure": {"cell": {"a": 9.363, "c": 10.912}, "sites": [["Ca", "18f", 0.042, 0.2697, 0.204], ["Ir", "3a", 0, 0, 0], ["Ir", "3b", 0, 0, 0.5], ["O", "18f", 0.027, 0.1786, 0.8956], ["O", "18f", 0.027, 0.1861, 0.4034]], "relaxed_in": "r²SCAN", "starting_structure": "a calculated one from the Open Quantum Materials Database"}, "ground_state": {"method": "r²SCAN", "program": "dft", "energy_above_hull_meV_per_atom": 0, "magnetic_order": "ferrimagnetic"}, "notes_on_the_results": {"notes": ["The conductivity would be 5% higher without four-phonon scattering, and unchanged in the relaxation-time approximation.", "Our own correction for the longest sound waves, which phono3py's mesh samples poorly, gives 14% of the conductivity.", "Tunnelling isn't calculated again for the mean values without four-phonon scattering, with one isotope of each element and in grains, but is held at 0.53 W/(m K).", "By the fitted force constants, the lowest optical mode at Γ is 105 cm⁻¹, moving the atoms mostly along c, with 66% of its kinetic energy on Ir (36% on Ir1 and 30% on Ir2), 17% on O (10% on O1) and 17% on Ca; and the lowest mode of the waves that double the cell, at q = (1/2, 0, 1/2), is 69 cm⁻¹, with 51% of its kinetic energy on Ir (51% on Ir2), 28% on Ca and 21% on O (18% on O2).", "A separate calculation of its harmonic spectrum, by frozen waves, found no imaginary mode at its own wavevectors.", "The remaining notes are on the crystal's structure and ground state.", "Its opposed Ir moments are equal, as in an antiferromagnet, and it counts as ferrimagnetic only because no symmetry relates their sites.", "Without a U, the gap in r²SCAN of a compound with moments on an open d shell can be several times too narrow."]}, "run_times": {"this_property": ["Drawing of randomly displaced supercells: 2 s on 4 vCPUs (AMD EPYC).", "r²SCAN single point, 18 runs (spin-polarised): from 17 s (60 atoms, 9 k-points) to 67 s (100 atoms, 6 k-points) on 16 vCPUs, summing to 12 min.", "r²SCAN single point, 13 runs (spin-polarised): from 3 s (100 atoms, 4 k-points) to 4 s (100 atoms, 12 k-points) on one H100 GPU, summing to 46 s.", "r²SCAN single point, 43 runs (spin-polarised): from 35 s (60 atoms, 2×2×2 k-mesh) to 5.1 min (60 atoms, 3×3×3 k-mesh) on 4 vCPUs, summing to 66 min.", "PBEsol+U single point (20 atoms, 54 k-points, spin-polarised): 13 s on 4 vCPUs (AMD EPYC).", "PBEsol+U single point (20 atoms, 128 k-points, spin-polarised): 9 s on 16 vCPUs (AMD EPYC).", "PBEsol+U relaxation (20 atoms, 81 k-points, spin-polarised, 5 steps): 9 s on 16 vCPUs (AMD EPYC).", "PBEsol+U single point with band energies, 2 runs (20 atoms, 128 k-points, spin-polarised): 18 s (bands at 78 k-points) and 21 s (bands at 29 k-points) on 16 vCPUs (AMD EPYC).", "PBEsol+U DFPT permittivity and Born charges with their ground state (20 atoms, 100 k-points, 360-point k-mesh for the field's response in a reduced basis, spin-polarised): 4.1 min on one H100 GPU.", "phono3py and FourPhonon, phonon Boltzmann transport with three-phonon scattering and randomly sampled four-phonon processes, after a fit of force constants to given forces (20 atoms, 375 three-phonon q-points): 4.1 min on 16 vCPUs (AMD EPYC).", "Together these used 8.9 vCPU-hours and 4.9 min of an H100."]}}